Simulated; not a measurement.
{"formula": "TiZn2", "space_group": "P6_3/mmc", "property": "magnetic moments under pressure", "method": {"name": "r²SCAN, from cells of slightly less and more volume with the shape and atoms relaxed, at 0 K", "program": "dft", "known_error": "In our tests of r²SCAN on three strongly magnetic metals, the net moment's fall with pressure was within 12% of the measured one in two of them, but three times too small in YFe₂, and in 29 crystals whose d ln m/d ln V was 1 or more, another meta-GGA found no magnetic order in half, and typically differed by a factor of two in the rest."}, "notes": ["The remaining notes are on the crystal's structure and ground state.", "r²SCAN can give a metal moments that are too large, or that the real one lacks, and can choose the wrong order."], "values": {"log_moment_slope_with_log_volume": 0.68, "hydrostatic_bulk_modulus_GPa": 118}, "structure": {"cell": {"a": 5.022, "c": 8.108}, "sites": [["Ti", "4f", "1/3", "2/3", 0.0654], ["Zn", "2a", 0, 0, 0], ["Zn", "6h", 0.8287, 0.6574, 0.25]], "relaxed_in": "r²SCAN", "starting_structure": "a measured one from the Crystallography Open Database"}, "ground_state": {"method": "r²SCAN", "program": "dft", "energy_above_hull_meV_per_atom": 0, "magnetic_order": "ferromagnetic"}, "notes_on_the_results": {"notes": ["With 2% less and more volume (steps of 0.02 in ln V), and the shape and atoms relaxed, in the same magnetic order, the pressure changes by +2.47 and −2.25 GPa, which is a bulk modulus of 118 GPa. Each 1% of volume changes a by 0.33% and c by 0.33%.", "The integral of the spin density's size, which is 0.50 μB per atom, changes by −1.33% when squeezed and by +1.37% when stretched, so d ln m/d ln V is 0.68. The net moment changes by −0.017 and +0.018 μB per formula unit."]}, "run_times": {"this_property": ["r²SCAN relaxation in a fixed cell, 5 runs (12 atoms, 600 k-points, spin-polarised): from 16 s (1 step) to 22 s (3 steps) on 16 vCPUs (AMD EPYC), summing to 93 s."]}}